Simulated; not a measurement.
{"formula": "Zn(NO3)2·2H2O", "space_group": "P2_1/c", "property": "surface energy and band edges", "of": {"face": "(1 0 0)", "termination": "O, with H at 0.14 Å beneath it as cut"}, "method": {"name": "r²SCAN+rVV10 on a slab, with HSE06 for the band edges that are marked so", "program": "dft", "known_error": "In our tests on ten faces, ionisation energies were on average 0.4 eV off in HSE06 and 0.8 in r²SCAN, and up to 1.1 and 1.7 too low (MgO), and seven faces' affinities 0.3 and 0.4 eV off on average, and up to 0.9 and 1.2; the surface energy is untested."}, "notes": ["The band edges are the crystal's own, and leave out the face's states in the gap.", "Layers, chains or molecules can stay where the learned potential left them, with forces under the limit, so the outer atoms' moves are unsure.", "The cut breaks only hydrogen bonds, 8.1 H···O (1.85 Å) per nm², for the two new faces together.", "The slab is bare and stoichiometric. A learned potential (PET-OMat) chose its cut and starting positions, from which r²SCAN+rVV10 relaxed it, with its middle held. A reconstruction may have been missed.", "The remaining notes are on the crystal's structure and ground state.", "The gap in r²SCAN+rVV10 is typically 20 to 30% too narrow, by our tests."], "values": {"surface_energy_J_per_m2": 0.27, "cleavage_energy_meV_per_A2": 34.1, "ionisation_energy_eV": 7.95, "electron_affinity_eV": 4.09, "ionisation_energy_hse06_eV": 9.0, "electron_affinity_hse06_eV": 3.58, "gap_at_face_eV": 3.64, "filled_surface_states_above_valence_top_eV": 0.22, "tensile_surface_stress_averaged_over_directions_N_per_m": 0.2, "outer_atoms_move_out_from_slab_middle_A": {"O": 0.02}}, "structure": {"cell": {"a": 5.576, "b": 5.899, "c": 8.421, "beta": 89.32}, "sites": [["Zn", "2a", 0, 0, 0], ["N", "4e", 0.2541, 0.148, 0.6979], ["H", "4e", 0.2056, 0.6665, 0.892], ["H", "4e", 0.4118, 0.7197, 0.4837], ["O", "4e", 0.0486, 0.1111, 0.7577], ["O", "4e", 0.2406, 0.7552, 0.4908], ["O", "4e", 0.266, 0.2364, 0.07], ["O", "4e", 0.4365, 0.0764, 0.7584]], "relaxed_in": "r²SCAN+rVV10", "starting_structure": "a measured one from the Crystallography Open Database", "slab": {"atoms": 90, "thickness_A": 16.7, "surface_cell": {"a": 5.9, "b": 8.42, "gamma": 90.0}}}, "ground_state": {"method": "r²SCAN+rVV10", "program": "dft", "energy_above_hull_meV_per_atom": 0, "magnetic_order": "none"}, "notes_on_the_results": {"notes": ["The remaining notes are on the crystal's structure and ground state.", "Its volume ends 6% smaller than in the measured structure from which it began. The calculation leaves out thermal and zero-point expansion."]}, "run_times": {"this_property": ["The learned potential PET-OMat, first guess at the structure, which DFT may not use (30 atoms): 8 s on 4 vCPUs (AMD EPYC).", "The learned potential PET-OMat, screening and relaxations of candidate slabs, 4 runs: from 2.7 min (at most 128 atoms, 1 face) to 13 min (at most 128 atoms, 13 faces) on 16 vCPUs, summing to 25 min.", "r²SCAN+rVV10 relaxation in a fixed cell, 6 runs (cell with vacuum): from 18 s (90 atoms, 9 k-points, 6 steps) to 83 s (90 atoms, 6 k-points, 11 steps) on 16 vCPUs, summing to 4.1 min.", "r²SCAN+rVV10 single point, 11 runs: from 7 s (30 atoms, 48 k-points) to 36 s (60 atoms, 16 k-points, cell with vacuum) on 16 vCPUs (Intel Xeon), summing to 4.3 min.", "r²SCAN+rVV10 single point (30 atoms, 60 k-points): 6 s on 16 vCPUs (AMD EPYC).", "r²SCAN+rVV10 single point with band energies, 3 runs (90 atoms, cell with vacuum): from 59 s (12 k-points, bands at 22 k-points) to 91 s (16 k-points, bands at 28 k-points) on 16 vCPUs (Intel Xeon), summing to 4.0 min.", "r²SCAN+rVV10 single point with band energies, 2 runs (30 atoms, 24 k-points, bands at 1 k-point): 15 s each on 4 vCPUs (Intel Xeon).", "HSE06 single point with band energies (30 atoms, 24 k-points, bands at 2 k-points): 19 s on 16 vCPUs (AMD EPYC).", "HSE06 single point, 3 runs (60 atoms, cell with vacuum): from 68 s (9 k-points) to 90 s (6 k-points) on 16 vCPUs (Intel Xeon), summing to 4.0 min.", "Together these used 11 vCPU-hours.", "These runs were for 3 cuts of its faces together."]}}